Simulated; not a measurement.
{"fragment": "SiH2OC(CH3)(CHC(CH3)(O))", "formula": "SiC5H9O2", "face": "NiSi(111)", "about": "Part of a network of reactions for the thermal atomic layer deposition of NiSi on itself. The slab was cut from the crystal at rev-vdW-DF2's lattice (a = 5.156, b = 3.364, c = 5.600 Å), and is 8.2 Å thick, with its lowest 57% of atoms held and Ni and Si outermost. In rev-vdW-DF2 it had the lowest surface energy, by only 1 to 3%, of 39 endings of 9 low-index faces that aren't polar, each in its smallest cell, at chemical potentials midway between those of the film's equilibria with its two neighbouring solids. In rev-vdW-DF2's tests of this slab with Cl, CO and an adatom, a finer k-mesh than the energies' moved an energy of adsorption by up to 0.01 eV (0.8%), a wider cell (where the site was the same) by 0.009 eV (0.7%), and more held layers by 0.03 eV (2.3%), where the percentages are of those energies' mean size.", "method": "Plane-wave PAW DFT. rev-vdW-DF2 made the structures and vibrations, from starts that learned potentials proposed, and r²SCAN+rVV10, optB88-vdW and RPBE are single points on those structures. optB88-vdW is close kin to rev-vdW-DF2, so their agreement shows little, and RPBE has no dispersion, so it binds large fragments too weakly. A star marks what is adsorbed. Each fragment is alone in its cell on a clean face, where a film that grows is crowded and rough. Energies are electronic, with no zero-point energy unless they say so. The slab is Ni42Si48, with its lowest 51 atoms held, in a cell of 1.16 nm² by 25 Å, with a dipole correction. Its k-mesh is 2×2 shifted for structures and 3×3 shifted for energies, which are extrapolated from a Gaussian smearing of 0.2 eV. Each energy had a search for lower electronic states. rev-vdW-DF2's also tested for a magnet, and the other methods have spin only where it found one. Free molecules and solids were relaxed in rev-vdW-DF2 too, in cells and meshes of their own, and each method has one cutoff for them and the slab. Atoms count as bonded within 1.22 times the sum of their covalent radii plus 0.1 Å, and hollows of different stacking aren't told apart. Wavenumbers are with the slab held still, so by the reduced mass the stretch of a bond to one of its atoms is too low, by up to about half where that atom is much the lighter.", "search": "The learned potential PET-MAD relaxed 112 starts, which were made by docking it at random sites. It then tried 96 changes to the lowest. Another learned potential relaxed 144 more starts. DFT relaxed 5 of the proposed structures.", "known_errors": ["Against 9 binding energies of H, O and small molecules on Ru, Rh and Ir, derived from measurements, the mean absolute error was 0.33 eV (29% of the mean size) in rev-vdW-DF2, 0.49 (43%) in r²SCAN+rVV10, 0.33 (29%) in optB88-vdW and 0.29 (25%) in RPBE. In rev-vdW-DF2, all of them were too strong. RPBE's error is mostly that of NH₃ and two alkanes, which it binds too weakly or not at all. In rev-vdW-DF2, 7 differences between them of over 0.2 eV (0.61 on average) were 25% off, and 100% had the right sign. So rev-vdW-DF2 missed our pass mark (0.2 eV and 25%, with differences under 50% off and 85% right in sign). Trends between faces are barely tested. No measured case had a halogen, a precursor or a large ligand, or was on Mo or a compound.", "A random 75 early fragments were searched again, about three times as hard and from another seed. In rev-vdW-DF2 that found a state over 0.1 eV lower (3% of a mean formation energy) in 6 of them, by at most 0.8 eV. The larger ones among them had had about 50 to 65 starts on PET-MAD, where later ones have 112."], "first_starts_that_became_something_else_on_PET-MAD": {"SiHOC(CH3)(CHC(CH3)(O))* + H*": 7, "acac* + SiH2*": 4, "cyclo[C(CH3)CHC(CH3)OSiH2O]*": 3, "cyclo[C(CH3)CHC(CH3)OSiHO]* + H*": 3, "others": 1}, "formation_energy_eV": {"reaction": "5 CH4(g) + 2 H2O(g) + SiH4(g) → SiH2OC(CH3)(CHC(CH3)(O))* + 9.5 H2(g)", "rev-vdW-DF2": 2.43, "r²SCAN+rVV10": 2.7, "optB88-vdW": 2.34, "RPBE": 5.42, "range": "3.08 eV, 96% of their mean size (0.36 eV without RPBE)", "signs": "agree"}, "in_rev-vdW-DF2": {"bonded": "C to 1 Si (×3); O to 1 Ni and 1 Si; Si to 1 Ni", "bonds_to_the_slab_Å": {"C5–Si(s)": [1.95], "O6–Si(s)": [1.76], "O6–Ni(s)": [2.09], "C7–Si(s)": [1.95], "C9–Si(s)": [1.99], "Si15–Ni(s)": [2.28]}, "own_bonds_Å": {"C1–C5": 1.52, "C5–O6": 1.51, "C5–C7": 1.54, "C7–C9": 1.57, "C9–C10": 1.53, "C9–O14": 1.43, "O14–Si15": 1.69, "Si15–H16": 1.51, "Si15–H17": 1.5}, "bader_charge_e": -2.39, "bader_charges_e": {"C1": 0.02, "C5": -0.23, "O6": -1.25, "C7": -0.58, "C9": -0.06, "C10": 0.03, "O14": -1.32, "Si15": 2.22}, "work_function_eV": {"clean": 4.92, "with_it": 4.76}, "d_band_centre_of_the_bonded_atoms_when_clean_eV": -1.96, "largest_move_of_a_slab_atom_Å": 0.74, "poses_and_their_eV_above_it_on_the_structures_mesh": [["C to 1 Si (×3); O to 1 Ni and 1 Si; Si to 1 Ni", 0.0], ["O to 1 Si; C to 1 Si (×2); Si to 1 Ni", 0.14], ["C to 1 Si (×3); O to 1 Si; Si to 1 Ni and 1 Si; H to 1 Si", 0.19], ["O to 1 Si; C to 1 Si; Si to 2 Ni and 2 Si; H to 1 Ni", 0.32], ["C to 1 Si (×3); O to 1 Si; Si to 2 Ni and 2 Si; H to 1 Ni", 0.45]], "structure_Å": "C1 0.00 0.00 2.43; H2 -0.78 0.31 3.14; H3 0.97 0.11 2.92; H4 -0.16 -1.06 2.18; C5 -0.10 0.86 1.17; O6 -1.51 0.61 0.70; C7 0.05 2.37 1.40; H8 -0.69 2.69 2.16; C9 1.46 2.94 1.79; C10 1.28 4.25 2.56; H11 0.78 4.03 3.53; H12 2.26 4.71 2.77; H13 0.66 4.97 2.01; O14 2.20 2.05 2.62; Si15 3.46 1.11 2.01; H16 4.76 1.75 2.43; H17 3.37 -0.18 2.77; Si(s) 1.09 0.35 -0.28; Si(s) -1.88 -0.69 -0.42; Ni(s) -2.76 1.79 -0.48; Si(s) -0.46 3.12 -0.33; Si(s) 2.45 3.20 0.09; Ni(s) 3.25 0.98 -0.25"}, "run_times": ["a search for a fragment's poses with the learned potential PET-MAD (107 atoms): 1,219 s on 16 vCPUs (AMD EPYC).", "relaxations with a learned potential, and not DFT (107 atoms): 40 s on one shared H100.", "rev-vdW-DF2 relaxation of a slab, 6 runs (90 to 107 atoms): 40 to 259 s each on 16 vCPUs (AMD EPYC).", "rev-vdW-DF2 single point on a slab, with a search for lower electronic states, 3 runs (90 to 107 atoms): 27 to 306 s each on 16 vCPUs (AMD EPYC).", "r²SCAN+rVV10 single point on a slab, with a search for lower electronic states, 2 runs (90 to 107 atoms): 126 to 264 s each on 16 vCPUs (AMD EPYC).", "optB88-vdW single point on a slab, with a search for lower electronic states, 2 runs (90 to 107 atoms): 44 to 63 s each on 16 vCPUs (AMD EPYC).", "RPBE single point on a slab, with a search for lower electronic states, 2 runs (90 to 107 atoms): 29 to 31 s each on 16 vCPUs (AMD EPYC).", "rev-vdW-DF2 force constants of an adsorbate by finite differences in the DFT code, 3 runs (107 atoms): 394 to 778 s each on 16 vCPUs (AMD EPYC)."]}